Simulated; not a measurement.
{"formula": "Nb8Pt", "space_group": "I4/mmm", "property": "electric field gradients and quadrupole couplings", "method": {"name": "r²SCAN", "program": "dft", "known_error": "These runs use's own PAW data, which differ from the ground state's."}, "notes": ["The gradients are for atoms at rest. Vzz is the tensor's principal value of largest size. A coupling is the size of eQVzz/h, for the isotope's tabulated quadrupole moment Q (Stone, IAEA, INDC(NDS)-0833, 2021). A site's number counts its element's sites in the structure's order.", "Spin–orbit coupling is left out, which can move the gradients at and beside Pt. In our tests it moved some heavy elements' by next to nothing, and Bi's in Bi₂Se₃ by over half.", "We haven't compared a gradient at Pt with measurement, so the known error doesn't cover it."], "caution": "Some of these results are doubtful; see the notes after them.", "structure": {"cell": {"a": 9.718, "c": 3.363}, "sites": [["Nb", "8h", 0.3339, 0.3339, 0], ["Nb", "8i", 0.3304, 0, 0], ["Pt", "2a", 0, 0, 0]], "relaxed_in": "r²SCAN", "starting_structure": "a guess, made by putting other elements into a known structure and scaling its cell"}, "values": {"sites": {"Nb1": {"Vzz_1e21_V_per_m2": 1.74, "asymmetry": 0.43, "isotope": "93Nb", "quadrupole_coupling_size_MHz": 13.5, "highest_NQR_line_MHz": 2.21}, "Nb2": {"Vzz_1e21_V_per_m2": 4.22, "asymmetry": 0.12, "isotope": "93Nb", "quadrupole_coupling_size_MHz": 32.7, "highest_NQR_line_MHz": 5.44}, "Pt": {"Vzz_1e21_V_per_m2": 24.0, "asymmetry": 0.0, "Vzz_axis": "along c"}}}, "ground_state": {"method": "r²SCAN", "program": "dft", "energy_above_hull_meV_per_atom": 16, "magnetic_order": "none"}, "notes_on_the_results": {"notes": ["By Löwdin's projections in the DFT code, Pt's d orbitals hold 8.80 electrons, and dxy + dx²−y² − (dxz + dyz)/2 − dz² is −0.07, with z along the axis of Vzz. These counts move charge from anions to cations, so they compare only between sites with like neighbours, and to about 0.03 electron. A positive imbalance makes Vzz more positive, but uneven p orbitals, which aren't counted, often outweigh it.", "The gradient at Pt is what is left of large parts that cancel.", "At Nb1 and Nb2, a coarser mesh of k-points may change the gradient by up to a quarter, or by 0.04 × 10²¹ V/m² where it is small."]}, "run_times": {"this_property": ["r²SCAN single point with electric field gradients (9 atoms, 2,592 k-points): 62 s on 4 vCPUs (Intel Xeon).", "r²SCAN single point with electric field gradients on a coarser k-mesh as a check (9 atoms, 1,280 k-points): 55 s on 4 vCPUs (Intel Xeon).", "r²SCAN single point (9 atoms, 648 k-points): 21 s on 4 vCPUs (AMD EPYC).", "Together these used 9.2 vCPU-minutes."]}}